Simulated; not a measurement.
{"formula": "Ag3CoF6", "space_group": "P2_1/c", "property": "magnetic ordering temperature, exchange couplings and magnons", "method": {"name": "r²SCAN+U (U = 2.3 eV on Co) fit to collinear orders' energies, with a classical Monte Carlo", "program": "The DFT code and UppASD 6.0.2", "known_error": "On oxides and fluorides with a U it was mostly too low, and came within a quarter of the measured ordering temperature for 7 of 9 in our first test but only 1 of 11 in a second, where it gave 0.1 to 2 times the measured one, and it was far too high for a ferromagnetic iodide."}, "notes": ["These values belong to the calculated collinear order, which may well not be the real one, and another order would have others.", "The couplings are from the energies of collinear orders, with the relaxed crystal held. 18 runs were made, in cells of up to 40 atoms. The k-meshes have 16 to 36 points.", "The model leaves out anisotropy, which can hold a collinear order against a small gain.", "The Curie–Weiss temperature is much rougher than an ordering temperature, and can have the wrong sign where couplings compete.", "A coupling's neighbours are the number of such pairs that an atom of its first site has, on average.", "With the same couplings, quantum spins S would have mean-field and Curie–Weiss temperatures (S + 1)/S times as large as these classical ones.", "With a U the couplings and magnons may still be too strong. Classical spins order too low, which can hide that in the temperature.", "The remaining notes are on the crystal's structure and ground state.", "In our tests on five chlorides and bromides, the gap in r²SCAN with a U was up to 1.5 eV too narrow. We have tested no fluoride, whose gap may be several eV too narrow.", "r²SCAN+U can choose the wrong magnetic order, or give one to a crystal that really has none."], "caution": "Some of these results are doubtful; see the notes after them.", "values": {"neel_temperature_K": null, "mean_field_temperature_K": null, "curie_weiss_temperature_K": -22, "model_keeps_the_order": false, "magnon_bandwidth_meV": null, "mean_spins_with_what_they_induce_μB": {"Co": 4.0}, "chief_couplings": [{"pair": "Co–Co", "distance_Å": 5.56, "neighbours": 4, "spins": "opposed", "J_meV": -0.49}, {"pair": "Co–Co", "distance_Å": 5.74, "neighbours": 2, "spins": "parallel", "J_meV": -0.26}, {"pair": "Co–Co", "distance_Å": 5.94, "neighbours": 4, "spins": "opposed", "J_meV": -0.46}, {"pair": "Co–Co", "distance_Å": 6.02, "neighbours": 2, "spins": "parallel", "J_meV": -0.44}, {"pair": "Co–Co", "distance_Å": 7.95, "neighbours": 2, "spins": "parallel", "J_meV": -0.08}, {"pair": "Co–Co", "distance_Å": 8.32, "neighbours": 2, "spins": "parallel", "J_meV": -0.21}]}, "structure": {"cell": {"a": 5.738, "b": 6.019, "c": 9.351, "beta": 122.15}, "sites": [["Ag", "2a", 0, 0, 0], ["Ag", "4e", 0.2105, 0.0744, 0.7453], ["Co", "2d", 0.5, 0, 0.5], ["F", "4e", 0.1661, 0.1605, 0.4464], ["F", "4e", 0.2959, 0.7355, 0.436], ["F", "4e", 0.4027, 0.0499, 0.2685]], "relaxed_in": "r²SCAN+U (U = 2.3 eV on Co)", "starting_structure": "a calculated one from the Alexandria database"}, "ground_state": {"method": "r²SCAN+U", "program": "dft", "energy_above_hull_meV_per_atom": 0, "magnetic_order": "antiferromagnetic"}, "notes_on_the_results": {"notes": ["They are fitted to E = −Σ J e·e over pairs of unit vectors, so a positive J favours parallel spins. There are 7 couplings, out to 9.4 Å, which take in those of longer bonds. Of the couplings, 1 is too small to tell from none, and taken as none. The fit has no separate term for one bond within that reach. The fit misses the energies by 0.01 meV per spin, where those energies span 3.8 meV per spin.", "All of one atom's couplings add up to: Co +1.80 meV. In such a sum each counts as positive where it favours this order. In the model, parallel spins lie 3.8 meV per spin above this order, with the structure held.", "Cooled in UppASD, the model ends in a spiral or canted state, 0.10 meV per spin below this order. That gain is 10.0% of the cooled state's energy. In that state the Co–Co pairs at 5.56 Å that are opposed in this order have a mean cosine of −0.71, and the Co–Co pairs at 6.02 Å that are parallel in this order have a mean cosine of 0.00.", "In a classical Monte Carlo (UppASD) the cooled state orders at 3.7 K, against 7.7 K in mean field. Since that state isn't the collinear order that was calculated, neither of its temperatures is given as a value."]}, "run_times": {"this_property": ["r²SCAN+U single point, 17 runs (spin-polarised): from 16 s (20 atoms, 36 k-points) to 51 s (40 atoms, 18 k-points) on 16 vCPUs (AMD EPYC), summing to 9.4 min.", "r²SCAN+U single point (20 atoms, 36 k-points, spin-polarised): 31 s on 4 vCPUs (AMD EPYC).", "UppASD, classical Heisenberg Monte Carlo temperature scan with the model's ground state (2 spins and 16 couplings per cell, supercells of some thousands of spins): 19 s on 16 vCPUs (Intel Xeon).", "Together these used 2.6 vCPU-hours."]}}